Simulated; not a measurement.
{"formula": "LaAu2Ga2", "space_group": "P4/nmm", "property": "optical response and colour of a metal", "method": {"name": "r²SCAN", "program": "dft", "known_error": "In our tests on 21 metals, its reflectance near 633 nm missed the measured one by 4 percentage points in the median, but by 19 to 28 in copper, TiN and AuAl₂, and in an earlier test by 38 in VN."}, "notes": ["The spectrum is that of independent particles, without local fields or spin–orbit coupling. The free electrons' damping isn't calculated, but taken as 0.1 eV. The transitions between bands are smeared by 0.1 eV, and their lifetimes, which would smooth peaks and dips, are left out.", "A reflectance is a flat surface's at normal incidence, and the colour is that of its mirror reflection in daylight. They and ε are means over polarisations. The film is free-standing and has that mean ε, and the sunlight is AM1.5G. The sphere is far smaller than the wavelength, and a value for a range is a mean over photon energy. The dip is the lowest clear local minimum from 390 to 750 nm, and its place is only rough.", "r²SCAN puts the filled d bands of Au too high, so any transitions from them begin too low, in a true metal by some tenths of an eV. r²SCAN misplaces the f levels of La, so the transitions from or to them are unreliable.", "The lowest plasmon is taken as the first energy at which ε₁ rises through zero with an ε₂ under 2, or under 5 if that zero is sharp. The strongest peak of energy loss can lie far higher. Over 8 eV ε₁ often grazes zero, so the plasmon can be many eV wide, and another zero could have counted. Its energy hasn't been tested against measurement."], "structure": {"origin_choice": 2, "cell": {"a": 4.467, "c": 10.436}, "sites": [["La", "2c", 0.25, 0.25, 0.2507], ["Au", "2a", 0.75, 0.25, 0], ["Au", "2c", 0.25, 0.25, 0.6282], ["Ga", "2b", 0.75, 0.25, 0.5], ["Ga", "2c", 0.25, 0.25, 0.8699]], "relaxed_in": "r²SCAN", "starting_structure": "a calculated one from the Alexandria database"}, "values": {"unscreened_plasma_energy_of_free_electrons_eV": 4.94, "least_unscreened_plasma_energy_over_polarisations_eV": 3.92, "polarisation_of_plasmon_and_onset": "across c", "lowest_plasmon_eV": 11.63, "interband_onset_eV": null, "reflectance_percent": {"450 nm": 46, "550 nm": 59, "633 nm": 58, "650 nm": 58}, "permittivity_at_633_nm": {"ε1": -4.8, "ε2": 18}, "dip_in_reflectance": {"wavelength_nm": 400, "reflectance_percent": 39}, "interband_ε2": {"0.5 eV": 67, "0.75 eV": 36, "1 eV": 31, "1.25 eV": 24, "1.5 eV": 21, "2 eV": 17, "3 eV": 8.4, "5 eV": 7.5}, "plasmonic_quality_−ε1/ε2_at_633_nm": 0.27, "colour_CIELAB": {"L*": 81, "a*": -5, "b*": 11, "C*": 12}, "sunlight_absorbed_by_an_opaque_piece_percent": 38, "daylight_through_a_10_nm_film_percent": 28, "width_of_hyperbolic_range_eV": 0.0, "absorption_of_a_small_sphere_in_water_um2_per_um3": {"400 to 700 nm": 23, "700 to 1350 nm": 5.6}, "mean_interband_ε2_from_800_to_2500_nm": 33}, "ground_state": {"method": "r²SCAN", "program": "dft", "energy_above_hull_meV_per_atom": 0, "magnetic_order": "none"}, "notes_on_the_results": {"notes": ["The free electrons' plasma energy is 4.94 eV (5.4 across c and 3.9 along c). The plasmon is given for light polarised across c, where the crystal conducts best. That polarisation's ε₁ first rises through zero at 3.07 eV, but with an ε₂ of 8.2 that is too damped to count as a plasmon. The lowest zero that is sharp, or has little loss, is the plasmon at 11.63 eV.", "Up to 8 eV, the mean ε₂ of the transitions between bands has a local peak of 10 at 3.7 eV. For light polarised across c, the ε₂ of the transitions between bands is already over 1 at 0.3 eV, the lowest energy that is looked at, so no onset is given. A clear window, in which it stays under 1 just above the plasmon, is looked for only where the plasmon lies under 5 eV.", "At 633 nm, depending on the polarisation, it reflects 60% across c and 54% along c, a contrast of 6 points.", "The absorption of a small sphere of it in water has no strong, clear peak between 0.5 and 5 eV, but rises to 72 μm² per μm³ by 5 eV. The sphere's plasmon needs ε₁ near −3.5 and a small ε₂.", "From 4.30 eV to 4.90 eV, ε₁ is negative for one polarisation and positive for another, and that is the widest of several such stretches. But to count as hyperbolic it has to be larger in size than ε₂ in both, and no such range is 0.05 eV wide. Within that stretch it comes nearest at 4.68 eV, where ε is −2.7 + 7.7i across c and 1.2 + 8.8i along c."]}, "run_times": {"this_property": ["r²SCAN single point with independent-particle optics (10 atoms, 294 k-points, 147-point k-mesh for the optics, 162 bands, k·p interpolation between the k-points): 90 s on 4 vCPUs (AMD EPYC)."]}}